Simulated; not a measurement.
{"formula": "CaScRh", "space_group": "P4/nmm", "property": "Bader charges", "method": {"name": "r²SCAN, with Bader's analysis of the density", "program": "our DFT code", "known_error": "In our tests on over 100 crystals, our DFT code's and VASP's mean charges of an element differed by 0.01 e in the median, and by about 0.3 e at most, in perchlorates, where our DFT code's match a calculation with all the electrons."}, "notes": ["A Bader charge is not an oxidation state: in a salt it's usually smaller, and in an alloy it also counts how the atoms share the space.", "Our own script averages the atoms' charges, and gives any maximum of the density on a bond between two like atoms of a non-metal or metalloid to those atoms.", "Electrons between the atoms, as in an electride, count as an atom's unless the density has a maximum there."], "values": {"mean_charges_e": {"Ca": 1.28, "Sc": 1.36, "Rh": -2.64}, "mean_basin_volumes_Å3": {"Ca": 16.7, "Sc": 12.5, "Rh": 41.7}}, "structure": {"origin_choice": 2, "cell": {"a": 4.387, "c": 7.37}, "sites": [["Ca", "2c", 0.25, 0.25, 0.3627], ["Sc", "2a", 0.75, 0.25, 0], ["Rh", "2c", 0.25, 0.25, 0.7926]], "relaxed_in": "r²SCAN", "starting_structure": "a calculated one from the Alexandria database"}, "ground_state": {"method": "r²SCAN", "program": "our DFT code", "energy_above_hull_meV_per_atom": 115, "magnetic_order": "none"}, "run_times": {"this_property": ["Our DFT code, r²SCAN single point with Bader charges (6 atoms, 640 k-points): 15 s on 4 vCPUs (AMD EPYC)."]}}